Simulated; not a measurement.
{"formula": "Al4Sb3As", "space_group": "P-43m", "property": "surface energy and band edges", "of": {"face": "(1 1 0)", "terminations": ["Al2SbAs, with Al at 2.05 Å beneath it as cut", "Al, with 2 Sb at 0.08 Å beneath it as cut"]}, "method": {"name": "r²SCAN+rVV10 on a slab, with HSE06 for the band edges that are marked so", "program": "dft", "known_error": "In our tests on ten faces, ionisation energies were on average 0.4 eV off in HSE06 and 0.8 in r²SCAN, and up to 1.1 and 1.7 too low (MgO), and seven faces' affinities 0.3 and 0.4 eV off on average, and up to 0.9 and 1.2; the surface energy is untested."}, "notes": ["The band edges are the crystal's own, and leave out the face's states in the gap, which either side may hold.", "The cut breaks 5.8 Al–Sb (2.65 Å) and 1.9 Al–As (2.51 Å) bonds per nm², for the two new faces together.", "The slab's two sides differ, so its energy and stress are their means, and any pair of numbers is in the order of the terminations.", "The slab is bare and stoichiometric. A learned potential (PET-OMat) chose its cut and starting positions, from which r²SCAN+rVV10 relaxed it, with its middle held. A reconstruction may have been missed.", "The remaining notes are on the crystal's structure and ground state.", "Without spin–orbit coupling, a narrow gap in r²SCAN+rVV10 of a compound of Sb, Te, Hg or Tl can be too wide as well as too narrow.", "With spin–orbit coupling a gap in r²SCAN+rVV10 is usually too narrow, so it needn't be nearer the real one than the gap without."], "values": {"mean_surface_energy_J_per_m2": 0.78, "ionisation_energy_eV": [5.08, 5.19], "electron_affinity_eV": [3.94, 4.05], "ionisation_energy_hse06_eV": [5.23, 5.34], "electron_affinity_hse06_eV": [3.8, 3.92], "empty_surface_states_below_conduction_bottom_eV": 0.23, "mean_tensile_surface_stress_averaged_over_directions_N_per_m": 0.6, "outer_atoms_move_out_from_slab_middle_A": [{"Al": -0.47, "Sb": 0.3, "As": 0.07}, {"Al": -0.61}]}, "structure": {"cell": {"a": 6.035}, "sites": [["Al", "4e", 0.2402, 0.2402, 0.2402], ["Sb", "3c", 0, 0.5, 0.5], ["As", "1a", 0, 0, 0]], "relaxed_in": "r²SCAN+rVV10", "starting_structure": "an ordered model of a disordered alloy, made by putting other elements into a structure from the Materials Project or the Crystallography Open Database and relaxing it with the learned potential PET-OMat", "slab": {"atoms": 40, "thickness_A": 21.3, "surface_cell": {"a": 6.04, "b": 8.54, "gamma": 90.0}}}, "ground_state": {"method": "r²SCAN+rVV10", "program": "dft", "energy_above_hull_meV_per_atom": 25, "magnetic_order": "none"}, "notes_on_the_results": {"notes": ["The values leave out spin–orbit coupling, which takes the crystal's gap from 1.14 to 0.96 eV, and can move both band edges."]}, "run_times": {"this_property": ["The learned potential PET-OMat, first guess at the structure, which DFT may not use (8 atoms): 7 s on 4 vCPUs (Intel Xeon).", "The learned potential PET-OMat, screening and relaxations of candidate slabs, 4 runs (at most 128 atoms): from 58 s (1 face) to 4.9 min (9 faces) on 16 vCPUs (AMD EPYC), summing to 9.0 min.", "r²SCAN+rVV10 single point, 27 runs: from 18 s (32 atoms, 6 k-points, cell with vacuum) to 5.1 min (96 atoms, 27 k-points, cell with vacuum) on 16 vCPUs (AMD EPYC), summing to 37 min.", "r²SCAN+rVV10 single point, 10 runs: from 9 s (8 atoms, 72 k-points) to 39 s (8 atoms, 1,125 k-points) on 4 vCPUs (AMD EPYC), summing to 3.4 min.", "r²SCAN+rVV10 relaxation in a fixed cell, 11 runs (cell with vacuum): from 16 s (24 atoms, 6 k-points, 4 steps) to 4.3 min (96 atoms, 12 k-points, 7 steps) on 16 vCPUs (AMD EPYC), summing to 17 min.", "r²SCAN+rVV10 single point with band energies, 4 runs (cell with vacuum): from 51 s (40 atoms, 20 k-points, bands at 16 k-points) to 3.9 min (96 atoms, 9 k-points, bands at 12 k-points) on 16 vCPUs (AMD EPYC), summing to 7.8 min.", "r²SCAN+rVV10 single point with band energies, 2 runs (8 atoms, bands at 1 k-point): 7 s (5×5×5 k-mesh) and 7 s (32 k-points) on 4 vCPUs (AMD EPYC).", "HSE06 single point with band energies (8 atoms, 5×5×5 k-mesh, bands at 1 k-point): 19 s on 16 vCPUs (AMD EPYC).", "HSE06 single point, 3 runs (6 k-points, cell with vacuum): from 4.0 min (24 atoms) to 30 min (48 atoms) on 16 vCPUs (AMD EPYC), summing to 40 min.", "HSE06 single point, 2 runs (64 atoms, 4 k-points, cell with vacuum): 29 min to 3.1 h each on 32 vCPUs (AMD EPYC).", "Together these used 145 vCPU-hours.", "These runs were for 7 cuts of its faces together."]}}